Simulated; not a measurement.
{"formula": "BaEuHgTe3", "space_group": "Cmcm", "property": "relaxed structure and formation energy", "method": {"name": "r²SCAN+rVV10", "program": "dft"}, "notes": ["A learned potential took the relaxation's first steps, and DFT finished it. No distortion of lower symmetry was looked for, except any that an order of spins or orbitals brings, so the crystal may be unstable against one.", "The values with spin–orbit coupling rest on a further run, with no atom moved and the spins started along c. All the others leave it out.", "The hull is built from a list of measured and predicted phases of these elements, in the same method. Most of those were relaxed by a learned potential and then loosely by DFT, which in a few left the potential's cell as it was.", "A label such as Te1 counts that element's sites, in the structure's order.", "Our list of phases has no other structure of this formula, so none was compared.", "r²SCAN can make the volume of a compound of divalent Eu 5% too small."], "caution": "Some of these results are doubtful; see the notes after them.", "structure": {"cell": {"a": 4.627, "b": 15.202, "c": 11.932}, "sites": [["Ba", "4c", 0, 0.2445, 0.25], ["Eu", "4a", 0, 0, 0], ["Hg", "4c", 0, 0.5331, 0.25], ["Te", "4c", 0, 0.9167, 0.25], ["Te", "8f", 0, 0.3542, 0.5619]], "relaxed_in": "r²SCAN+rVV10", "before_relaxation": {"source": "a calculated one from the Open Quantum Materials Database", "space_group": "Cmcm", "cell": {"a": 4.607, "b": 15.479, "c": 11.964}, "sites": [["Ba", "4c", 0, 0.2442, 0.25], ["Eu", "4a", 0, 0, 0], ["Hg", "4c", 0, 0.5343, 0.25], ["Te", "4c", 0, 0.9174, 0.25], ["Te", "8f", 0, 0.3547, 0.5612]]}}, "values": {"formation_energy_eV_per_atom": -1.41, "energy_above_hull_meV_per_atom": 10, "cohesive_energy_eV_per_atom": 3.56, "band_gap_eV": 0.0, "states_at_fermi_level_per_eV_per_atom": 0.13, "unenhanced_sommerfeld_coefficient_mJ_per_K2_per_mol_of_atoms": 0.32, "density_g_per_cm3": 6.91, "volume_Å3_per_atom": 34.97, "magnetic_order": "antiferromagnetic", "kind_of_order_is_decided_in_this_method": false, "net_moment_μB_per_formula_unit": 0.0, "formation_energy_with_spin_orbit_eV_per_atom": -1.414, "band_gap_with_spin_orbit_eV": 0.0, "states_at_fermi_level_with_spin_orbit_per_eV_per_atom": 0.4, "dimensions_of_bonding": 3, "is_polar": false, "nearest_neighbours_Å": {"Hg–Te": 2.82, "Eu–Te": 3.24, "Ba–Te": 3.49}, "neighbours": {"Ba": "8 Te (2 at 3.49, 4 at 3.56 and 2 at 4.08 Å) and 2 Hg at 3.96 Å", "Eu": "6 Te (2 at 3.24 and 4 at 3.29 Å) and 4 Hg at 3.81 Å [EuTe₆ octahedron, angles 87 to 93°]", "Hg": "4 Te (2 at 2.82 and 2 at 2.91 Å) and 4 Eu at 3.81 Å [HgTe₄ tetrahedron, angles 105 to 112°]", "Te1": "2 Hg at 2.91 Å (105° apart), 2 Eu at 3.24 Å and 2 Ba at 3.49 Å", "Te2": "1 Hg at 2.82 Å, 2 Eu at 3.29 Å and 3 Ba (2 at 3.56 and 1 at 4.08 Å)"}, "lowest_mixture_of_other_formulas": [{"formula": "BaHgTe2", "space_group": "Pmc2_1", "share_of_atoms": 0.667, "formation_energy_eV_per_atom": -1.144, "structure_is_by_analogy": true}, {"formula": "EuTe", "space_group": "Fm-3m", "share_of_atoms": 0.333, "formation_energy_eV_per_atom": -1.973, "structure_is_from": "the Materials Project"}], "energy_above_that_mixture_meV_per_atom": 10}, "notes_on_the_results": {"notes": ["The states at the Fermi level are averaged over about 0.1 eV. Its bands overlap so little that this average may be what gives it most of them, so they and the Sommerfeld coefficient are only rough.", "Through its 8 Te, Ba shares faces with 2 Ba, edges with 4 Ba, 6 Eu and 3 Hg, and corners with 4 Eu and 4 Hg. Through its 6 Te, Eu shares edges with 6 Ba, 2 Eu and 4 Hg, and corners with 4 Ba and 2 Eu (Eu–Te–Eu 134°). Through its 4 Te, Hg shares edges with 3 Ba and 4 Eu, and corners with 4 Ba and 2 Hg (Hg–Te–Hg 105°).", "The formation energy is relative to bcc Ba, distorted bcc Eu (antiferromagnetic in r²SCAN+rVV10), solid Hg and trigonal Te.", "The magnetic order is undecided, since the lowest states are too close to rank with confidence.", "Any gap is under 0.05 eV, as the valence and conduction bands touch or nearly do. r²SCAN puts europium's filled 4f states too high, which often closes a gap. In that functional the crystal's electrons nearly fill whole bands, so the real one may well be a semiconductor.", "With spin–orbit coupling any gap is at most 0.01 eV.", "r²SCAN+rVV10 can choose the wrong magnetic order in a metal."], "on_the_method": {"known_error": "On compounds with a large volume per atom in our tests, it missed measured formation enthalpies by 0.06 eV per atom and volumes by 1.7% on average. Its competing phases and elements may have used any of our builds. Put on one zero, their energies agreed within 0.13 meV per atom in nine of ten, but about one magnetic run in fifty ended in another state."}}, "run_times": {"relaxation_and_ground_state": ["The learned potential PET-OMat, first guess at the structure, which DFT may not use (12 atoms): 7 s on 4 vCPUs (Intel Xeon).", "r²SCAN+rVV10 single point (12 atoms, 24 k-points, spin-polarised): 31 s on 4 vCPUs (Intel Xeon).", "r²SCAN+rVV10 single point, 11 runs (spin-polarised): from 16 s (12 atoms, 96 k-points, light settings) to 88 s (24 atoms, 144 k-points) on 16 vCPUs (Intel Xeon), summing to 6.0 min.", "r²SCAN+rVV10 relaxation (12 atoms, 96 k-points, spin-polarised, 6 steps): 42 s on 16 vCPUs (Intel Xeon).", "r²SCAN+rVV10 single point with band energies, 2 runs (24 atoms, 144 k-points, spin-polarised): 2.5 min (bands at 22 k-points) and 5.1 min (bands at 75 k-points) on 16 vCPUs (Intel Xeon).", "r²SCAN+rVV10 single point with density of states (24 atoms, 24 k-points, 192-point k-mesh for the density of states, spin-polarised): 3.0 min on 16 vCPUs (Intel Xeon).", "r²SCAN+rVV10+SOC single point with density of states (24 atoms, 24 k-points, 192-point k-mesh for the density of states): 62 min on 16 vCPUs (Intel Xeon).", "r²SCAN+rVV10+SOC single point with band energies (24 atoms, 24 k-points, bands at 14 k-points): 2.9 min on 16 vCPUs (Intel Xeon).", "Together these used 22 vCPU-hours."]}}